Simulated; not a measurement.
{"formula": "C10H6N2O2", "space_group": "P-1", "property": "band gap under pressure", "method": {"name": "r²SCAN+rVV10, from cells of slightly less and more volume with the shape and atoms relaxed, at 0 K", "program": "dft", "known_error": "In our tests of r²SCAN on nine mostly stiff crystals without moments, the gap's dE/d ln V was on average 1.0 eV from the measured one and its dE/dP 7 meV per GPa, though a soft crystal's error per GPa can be many times that."}, "notes": ["Its molecules, chains or layers are only weakly bound to one another, so the modulus, and any slope per GPa, is rough.", "The remaining notes are on the crystal's structure and ground state.", "In a crystal of molecules, the gap in r²SCAN+rVV10 was typically 35 to 45% narrower than by G₀W₀ in our tests."], "caution": "Some of these results are doubtful; see the notes after them.", "structure": {"cell": {"a": 7.291, "b": 8.182, "c": 8.199, "alpha": 68.25, "beta": 67.4, "gamma": 73.56}, "sites": [["C", "2i", 0.0049, 0.01, 0.2496], ["C", "2i", 0.1226, 0.1147, 0.623], ["C", "2i", 0.1691, 0.9854, 0.1025], ["C", "2i", 0.2098, 0.3138, -0.0085], ["C", "2i", 0.2404, 0.8199, 0.0623], ["C", "2i", 0.2399, 0.3644, 0.5124], ["C", "2i", 0.2453, 0.531, 0.5212], ["C", "2i", 0.2813, 0.1317, 0.9663], ["C", "2i", 0.2821, 0.1049, 0.4646], ["C", "2i", 0.357, 0.2667, 0.3925], ["H", "2i", 0.0397, 0.8612, 0.7251], ["H", "2i", 0.0612, 0.3647, -0.0274], ["H", "2i", 0.1946, 0.3127, 0.1296], ["H", "2i", 0.3155, 0.4017, 0.8902], ["H", "2i", 0.3379, -0.0066, 0.4085], ["H", "2i", 0.4802, 0.3076, 0.2688], ["O", "2i", 0.0959, 0.2745, 0.6523], ["O", "2i", 0.4221, 0.1022, 0.8335], ["N", "2i", 0.2458, 0.6672, 0.5341], ["N", "2i", 0.3003, 0.6875, 0.0241]], "relaxed_in": "r²SCAN+rVV10", "starting_structure": "a measured one from the Crystallography Open Database"}, "values": {"gap_slope_with_pressure_meV_per_GPa": -104, "gap_slope_with_log_volume_eV": 1.28, "least_direct_gap_slope_with_log_volume_eV": 0.83, "hydrostatic_bulk_modulus_GPa": 12.4}, "ground_state": {"method": "r²SCAN+rVV10", "program": "dft", "energy_above_hull_meV_per_atom": 382, "band_gap_eV": 2.01, "magnetic_order": "none"}, "notes_on_the_results": {"notes": ["With 2% less and more volume (steps of 0.02 in ln V), and the shape and atoms relaxed, the pressure changes by +0.27 and −0.22 GPa, which is a bulk modulus of 12.4 GPa. Each 1% of volume changes a by 0.33%, b by 0.22% and c by 0.39%, and the angles too.", "The r²SCAN+rVV10 gap changes by −26 meV when squeezed and by +26 meV when stretched, so dE/d ln V is 1.28 eV and dE/dP is −103.6 meV per GPa.", "The least direct gap changes by −17 meV when squeezed and by +16 meV when stretched, so its dE/d ln V is 0.83 eV and its dE/dP is −66.6 meV per GPa.", "A slope of under 1 eV in the volume is within the method's error, so even its sign is unsure.", "The remaining notes are on the crystal's structure and ground state.", "Its volume ends 7% smaller than in the measured structure from which it began. The calculation leaves out thermal and zero-point expansion."]}, "run_times": {"this_property": ["r²SCAN+rVV10 relaxation in a fixed cell, 11 runs (40 atoms, 100 k-points): from 13 s (1 step) to 1.9 min (11 steps) on 16 vCPUs, summing to 10 min.", "r²SCAN+rVV10 single point with band energies, 3 runs (40 atoms, bands at 51 k-points): from 8 s (3×3×3 k-mesh) to 14 s (24 k-points) on 16 vCPUs, summing to 31 s.", "Together these used 2.8 vCPU-hours."]}}